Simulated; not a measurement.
{"material": "amorphous SiO₂/largely crystalline HfO₂ with an oxide layer of La, at 10.9×10¹⁴ cations/cm²", "family": "thinner and thicker dipole layers between amorphous silica and largely crystalline hafnia", "design": {"dopant": "La", "codopant": null, "share": 50, "cations": 12}, "added_cations_1e14_per_cm2": {"La": 10.88}, "method": "Learned potentials made this structure. NEP89 quenched the two films, and PET-MAD relaxed them, and then, with every mass set to 25 u, melted the middle of the stack at 5000 K, held it at 3200 K for 4.5 ps, cooled it to 1400 K in 9 ps and then to 100 K, and relaxed it. r²SCAN at 500 eV (PAW, Γ point, dipole correction) then relaxed it for up to 12 steps, towards 0.12 eV/Å. Atoms tagged 0 stayed where the potentials put them, and those tagged 2 moved as one body. The undoped stacks' and crystalline oxides' values were calculated beforehand in the DFT code, with the same PAW files. A threshold shift is the vacuum step of a blank, which is the same stack with a layer of HfO₂, less this stack's. The blank's layer has as many cations as this one. What HSE06 adds to the blank is taken from a blank with eight. No cell was tested for whether bonds still join the silica to the hafnia.", "check_against_measurements": "At this dose the method failed its check. With La, Al and Y, mean shifts from the blank were 0.37 V off, where predicting no shift gives 0.29, though the three came out in the measured order. From the stack with no layer, which wasn't the check's zero, they were 0.20 V off. The measured values were interpolated or scaled from other doses, and the other elements and quantities are unchecked at this one. Measured with La alone, in other stacks: −55 mV for each 10¹⁴/cm² (Suarez-Segovia et al., IEEE Electron Device Letters), and −0.35 V from a cap of unknown dose (Sato et al., VLSI Symposium 2008).", "limits": "There is no silicon channel, gate metal or fixed charge, and the layer was put at the interface by hand. The potentials have no explicit long-range electrostatics. PET-MAD's energies favour large dipoles more than r²SCAN's do, so it probably exaggerates differences between layers. The slab's free faces can set its gap. The melt's height is fixed by an assumed volume for each oxide, which the added thickness mostly repeats.", "note": "This is one small glass. Its step scatters from glass to glass by 0.6 to 1.2 V, depending on the layer, so only the mean of many is a prediction. A state's shares are as the DFT code divides it among the atoms, and another division would give other shares.", "zero_of_the_shifts": "The blank only adds HfO₂ to HfO₂, which should shift nothing, yet its vacuum step lies 0.41 ± 0.05 V from that of the stack with no layer, for an unknown cause. So the zero of these shifts is unsure by about that much, and those from the blank were mostly more negative than the measured ones.", "threshold_shift_of_all_cells_V": {"mean": -0.911, "standard_error": 0.063, "cells": 128, "mean_from_the_stack_with_no_layer": -0.501}, "r2SCAN": {"vacuum_step_hafnia_less_silica_eV": -0.232, "slab_gap_eV": 4.12, "highest_filled_state_shares": {"O": 0.95, "Si": 0.0, "Hf": 0.05, "La": 0.0}, "lowest_empty_state_shares": {"O": 0.41, "Si": 0.02, "Hf": 0.04, "La": 0.53}, "threshold_shift_V": -1.684, "largest_force_left_eV_per_angstrom": 0.1, "dopants": {"La": {"effective_coordination_number": 5.79, "oxygen_bond_angstrom": 2.455, "share_of_its_oxygens_on_Si": 0.59, "share_of_its_oxygens_on_Hf": 0.31}}, "Si_O_Si_bridges": 39, "oxygens_on_one_Si": 18, "O_O_bonds": 0}, "structure_from_the_learned_potentials": {"cell_angstrom": [10.5, 10.5, 31.0], "elements": "O Si Si Si O O O Si O O O Si Si O Si O Si Si Si O Si O O Si O O O Si Si O O O O O Si O O Si O O Si O O O O Si O O Si O O O O Si O Si O O O Si Si O O Si O O O O O O O O O O O O O O O Hf O O O Hf O O O Hf O O Hf O Hf O O O O Hf O O O Hf O O Hf O O Hf Hf Hf O O O Hf O Hf O O O O O Hf Hf Hf Hf O O O Hf Hf O O Hf O O O Hf Hf Hf O Hf O O O O La La O La O La O O O O O La O La O O La La O O O O O La La O O La La", "tags": "001111000001101110010001101001100011101001111100110101001111100011011110122121111112121212212111211222211221211221212212121221111222122211212221111111111111111111111111111111", "positions_angstrom": [[3.377, 3.662, 5.94], [4.443, 4.417, 6.924], [7.296, 6.767, 8.975], [7.723, 0.785, 14.294], [7.068, 5.978, 15.829], [2.56, 8.939, 13.693], [4.053, 10.207, 8.389], [3.452, 9.07, 7.386], [10.32, 10.194, 5.754], [0.429, 7.787, 7.037], [9.6, 4.135, 7.251], [2.642, 8.023, 15.016], [4.737, 8.979, 11.535], [0.727, 4.237, 5.296], [6.971, 5.183, 17.288], [5.369, 9.183, 12.996], [9.594, 9.176, 12.903], [1.226, 7.245, 8.385], [0.24, 4.218, 8.37], [1.858, 1.742, 12.745], [5.361, 7.169, 6.868], [0.87, 9.965, 8.208], [9.397, 2.346, 5.263], [9.487, 8.588, 9.984], [3.796, 10.404, 11.169], [4.699, 8.564, 6.482], [10.036, 2.532, 12.104], [9.644, 3.925, 5.664], [10.428, 0.563, 8.884], [10.286, 8.058, 13.794], [0.709, 1.252, 10.157], [4.219, 6.012, 6.801], [7.773, 5.666, 7.896], [6.551, 6.678, 5.876], [4.706, 0.125, 9.792], [6.354, 3.845, 9.965], [10.117, 3.882, 9.814], [0.819, 9.331, 6.708], [4.864, 0.713, 18.394], [2.749, 7.837, 8.223], [1.814, 3.294, 6.143], [8.492, 7.818, 9.016], [5.776, 9.478, 10.3], [4.164, 7.98, 15.569], [3.496, 0.675, 16.039], [4.288, 4.097, 12.544], [6.019, 4.172, 6.531], [0.948, 5.666, 8.481], [0.616, 1.307, 11.818], [3.864, 7.674, 11.315], [9.992, 1.498, 7.63], [9.116, 8.404, 11.534], [1.41, 1.772, 5.732], [4.87, 3.22, 9.697], [2.364, 9.515, 6.258], [7.235, 5.285, 6.386], [0.39, 4.987, 12.201], [5.14, 1.644, 9.502], [0.501, 7.875, 9.77], [9.9, 4.012, 11.421], [6.871, 4.807, 11.149], [4.112, 3.984, 8.448], [5.928, 7.349, 8.396], [10.37, 1.303, 6.049], [7.041, 6.263, 10.493], [9.94, 4.55, 15.235], [1.483, 3.366, 7.741], [0.049, 10.391, 12.374], [9.286, 10.154, 9.581], [8.333, 4.418, 11.767], [4.048, 3.417, 11.066], [8.346, 4.826, 5.27], [1.593, 9.313, 21.807], [3.312, 5.412, 23.92], [10.311, 0.161, 23.917], [8.586, 1.566, 22.052], [6.81, 7.939, 23.73], [5.087, 1.593, 22.054], [1.98, 6.546, 14.689], [3.312, 8.126, 21.559], [5.034, 6.769, 21.956], [1.514, 1.581, 22.06], [1.061, 5.357, 17.996], [10.312, 3.938, 25.305], [3.382, 9.584, 20.029], [8.56, 2.644, 25.677], [6.863, 4.386, 20.095], [1.561, 1.274, 24.199], [1.535, 4.14, 21.605], [5.06, 7.896, 25.685], [3.312, 3.936, 25.302], [3.288, 6.866, 19.911], [5.063, 1.273, 24.199], [10.206, 6.874, 20.038], [1.566, 6.788, 21.942], [8.74, 1.346, 15.463], [3.31, 2.685, 23.716], [8.631, 0.354, 20.39], [1.755, 0.373, 18.276], [1.565, 5.084, 25.736], [3.311, 0.158, 23.914], [8.561, 6.53, 24.217], [1.56, 2.644, 25.67], [7.315, 3.604, 16.862], [1.532, 5.582, 20.036], [8.562, 10.34, 25.733], [10.312, 5.414, 23.924], [6.776, 8.232, 21.661], [10.31, 9.193, 25.312], [1.536, 0.28, 20.363], [6.872, 1.644, 20.067], [5.061, 2.643, 25.671], [10.304, 2.689, 23.718], [8.529, 5.54, 20.456], [5.062, 5.083, 25.735], [10.343, 8.182, 21.594], [10.302, 7.94, 23.73], [8.559, 7.897, 25.692], [8.561, 9.31, 21.794], [6.81, 2.687, 23.717], [6.869, 6.946, 20.093], [8.561, 1.277, 24.202], [6.809, 2.99, 21.599], [5.064, 6.525, 24.213], [6.813, 3.936, 25.305], [6.806, 9.641, 20.029], [5.054, 9.326, 21.865], [8.574, 4.087, 21.916], [5.078, 0.353, 20.443], [3.311, 9.192, 25.308], [6.813, 5.412, 23.922], [1.562, 10.339, 25.73], [10.317, 2.973, 21.608], [5.06, 10.339, 25.731], [1.559, 7.897, 25.684], [8.563, 5.085, 25.737], [5.051, 5.508, 20.15], [3.258, 3.046, 21.583], [6.812, 9.191, 25.311], [5.01, 4.097, 21.696], [1.562, 6.526, 24.213], [6.812, 0.159, 23.917], [3.309, 7.937, 23.728], [8.556, 6.792, 22.09], [9.31, 8.597, 16.543], [7.982, 8.281, 18.354], [3.769, 9.248, 17.627], [3.236, 1.651, 20.157], [0.018, 6.782, 16.022], [5.866, 4.737, 12.448], [1.51, 3.775, 14.109], [8.314, 9.864, 13.662], [3.31, 4.32, 19.791], [4.172, 3.063, 13.78], [7.362, 2.013, 13.343], [8.347, 5.683, 18.117], [6.402, 8.274, 14.973], [1.151, 2.55, 16.432], [10.029, 3.686, 17.658], [10.154, 4.309, 19.956], [6.233, 9.012, 17.137], [0.133, 0.042, 16.63], [1.854, 7.1, 12.225], [1.732, 8.6, 16.278], [6.359, 0.294, 15.053], [5.58, 5.444, 18.07], [8.685, 0.276, 18.25], [3.099, 5.14, 12.75], [3.938, 0.613, 13.842], [3.089, 2.246, 17.731], [10.31, 9.591, 20.035], [10.335, 1.661, 20.056], [7.846, 3.946, 14.449], [6.834, 1.13, 17.321]]}, "structure_after_r2SCAN": {"cell_angstrom": [10.5, 10.5, 31.0], "elements": "O Si Si Si O O O Si O O O Si Si O Si O Si Si Si O Si O O Si O O O Si Si O O O O O Si O O Si O O Si O O O O Si O O Si O O O O Si O Si O O O Si Si O O Si O O O O O O O O O O O O O O O Hf O O O Hf O O O Hf O O Hf O Hf O O O O Hf O O O Hf O O Hf O O Hf Hf Hf O O O Hf O Hf O O O O O Hf Hf Hf Hf O O O Hf Hf O O Hf O O O Hf Hf Hf O Hf O O O O La La O La O La O O O O O La O La O O La La O O O O O La La O O La La", "tags": "001111000001101110010001101001100011101001111100110101001111100011011110122121111112121212212111211222211221211221212212121221111222122211212221111111111111111111111111111111", "positions_angstrom": [[3.377, 3.662, 5.94], [4.443, 4.417, 6.924], [7.312, 6.793, 8.949], [7.628, 0.864, 14.017], [7.002, 6.023, 15.525], [2.561, 8.935, 13.507], [4.053, 10.207, 8.389], [3.452, 9.07, 7.386], [10.32, 10.194, 5.754], [0.429, 7.787, 7.037], [9.6, 4.135, 7.251], [2.598, 8.062, 14.865], [4.784, 8.965, 11.408], [0.727, 4.237, 5.296], [6.908, 5.325, 17.029], [5.391, 9.129, 12.871], [9.553, 9.214, 12.794], [1.226, 7.245, 8.385], [0.24, 4.218, 8.37], [1.876, 1.758, 12.678], [5.361, 7.169, 6.868], [0.87, 9.965, 8.208], [9.397, 2.346, 5.263], [9.465, 8.601, 9.925], [3.867, 10.425, 11.092], [4.699, 8.564, 6.482], [10.067, 2.595, 12.098], [9.644, 3.925, 5.664], [10.428, 0.563, 8.884], [10.272, 8.109, 13.664], [0.709, 1.281, 10.128], [4.219, 6.012, 6.801], [7.773, 5.666, 7.896], [6.551, 6.678, 5.876], [4.786, 0.155, 9.735], [6.372, 3.91, 9.891], [10.086, 3.862, 9.781], [0.819, 9.331, 6.708], [4.766, 0.905, 18.154], [2.749, 7.837, 8.223], [1.814, 3.294, 6.143], [8.506, 7.844, 8.912], [5.852, 9.504, 10.212], [4.107, 8.023, 15.447], [3.428, 0.732, 15.821], [4.316, 4.117, 12.499], [6.019, 4.172, 6.531], [0.948, 5.666, 8.481], [0.615, 1.347, 11.781], [3.899, 7.69, 11.107], [9.992, 1.498, 7.63], [9.05, 8.42, 11.452], [1.41, 1.772, 5.732], [4.913, 3.222, 9.668], [2.364, 9.515, 6.258], [7.235, 5.285, 6.386], [0.386, 5.074, 12.077], [5.229, 1.663, 9.406], [0.483, 7.887, 9.75], [9.896, 4.051, 11.378], [6.884, 4.847, 11.091], [4.112, 3.984, 8.448], [5.928, 7.349, 8.396], [10.37, 1.303, 6.049], [7.09, 6.318, 10.476], [9.862, 4.634, 15.051], [1.483, 3.366, 7.741], [0.011, 10.435, 12.294], [9.27, 10.169, 9.549], [8.334, 4.443, 11.71], [4.112, 3.346, 11.054], [8.346, 4.826, 5.27], [1.482, 9.55, 21.536], [3.206, 5.668, 23.62], [10.204, 0.417, 23.617], [8.498, 1.817, 21.758], [6.704, 8.196, 23.43], [4.981, 1.857, 21.76], [1.939, 6.581, 14.549], [3.203, 8.354, 21.272], [4.926, 7.02, 21.651], [1.404, 1.829, 21.766], [0.968, 5.487, 17.721], [10.205, 4.194, 25.006], [3.276, 9.822, 19.786], [8.453, 2.9, 25.377], [6.769, 4.622, 19.822], [1.455, 1.531, 23.9], [1.446, 4.385, 21.306], [4.954, 8.153, 25.386], [3.206, 4.193, 25.003], [3.192, 7.11, 19.594], [4.956, 1.53, 23.9], [10.08, 7.128, 19.712], [1.457, 7.028, 21.627], [8.628, 1.525, 15.157], [3.203, 2.942, 23.417], [8.529, 0.607, 20.117], [1.633, 0.55, 18.017], [1.459, 5.341, 25.437], [3.205, 0.415, 23.614], [8.455, 6.786, 23.917], [1.454, 2.9, 25.371], [7.259, 3.722, 16.699], [1.446, 5.797, 19.724], [8.455, 10.597, 25.434], [10.206, 5.67, 23.624], [6.664, 8.475, 21.368], [10.204, 9.45, 25.013], [1.43, 0.507, 20.096], [6.781, 1.883, 19.781], [4.955, 2.899, 25.372], [10.197, 2.946, 23.419], [8.429, 5.767, 20.183], [4.955, 5.34, 25.436], [10.239, 8.414, 21.298], [10.196, 8.197, 23.431], [8.452, 8.154, 25.392], [8.456, 9.555, 21.497], [6.704, 2.944, 23.418], [6.765, 7.176, 19.805], [8.454, 1.533, 23.903], [6.709, 3.236, 21.307], [4.957, 6.782, 23.914], [6.706, 4.192, 25.005], [6.708, 9.892, 19.758], [4.95, 9.573, 21.601], [8.473, 4.332, 21.642], [4.98, 0.582, 20.187], [3.205, 9.449, 25.009], [6.707, 5.669, 23.622], [1.456, 10.596, 25.431], [10.222, 3.218, 21.324], [4.954, 10.595, 25.432], [1.452, 8.154, 25.384], [8.457, 5.342, 25.438], [4.957, 5.743, 19.842], [3.166, 3.294, 21.288], [6.705, 9.448, 25.012], [4.908, 4.353, 21.396], [1.455, 6.783, 23.914], [6.706, 0.415, 23.617], [3.203, 8.193, 23.429], [8.457, 7.042, 21.792], [9.194, 8.744, 16.273], [8.01, 8.496, 18.177], [3.689, 9.378, 17.424], [3.127, 1.882, 19.875], [-0.079, 6.87, 15.835], [5.871, 4.792, 12.374], [1.47, 3.874, 14.031], [8.264, 9.912, 13.512], [3.216, 4.544, 19.482], [4.214, 3.128, 13.762], [7.263, 2.031, 13.002], [8.275, 5.874, 17.83], [6.37, 8.324, 14.867], [1.084, 2.685, 16.155], [9.912, 3.765, 17.467], [10.054, 4.551, 19.696], [6.19, 9.174, 16.969], [0.056, 0.174, 16.355], [1.899, 7.12, 12.086], [1.662, 8.696, 16.076], [6.279, 0.399, 14.812], [5.513, 5.62, 17.785], [8.658, 0.527, 17.962], [3.131, 5.174, 12.626], [3.953, 0.666, 13.659], [3.008, 2.395, 17.479], [10.204, 9.827, 19.757], [10.24, 1.921, 19.749], [7.788, 3.935, 14.278], [6.724, 1.235, 17.06]]}, "run_times": ["melt and quench of 2 cells with the learned potential PET-MAD, 64 runs (174 atoms): 2,395 to 6,739 s each on 4 vCPUs (AMD EPYC, Intel Xeon).", "r²SCAN relaxation, 128 runs (174 atoms): 139 to 1,175 s each on 16 vCPUs (AMD EPYC, Intel Xeon).", "HSE06 single point, 4 runs (174 atoms): 492 to 1,382 s each on 16 vCPUs (AMD EPYC, Intel Xeon)."]}